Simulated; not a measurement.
{"material": "amorphous SiO₂/largely crystalline HfO₂ with an oxide layer of 50% P and 50% Yb, at 3.6×10¹⁴ cations/cm²", "family": "thinner and thicker dipole layers between amorphous silica and largely crystalline hafnia", "design": {"dopant": "P", "codopant": "Yb", "share": 50, "cations": 4}, "added_cations_1e14_per_cm2": {"P": 1.81, "Yb": 1.81}, "method": "Learned potentials made this structure. NEP89 quenched the two films, and PET-MAD relaxed them, and then, with every mass set to 25 u, melted the middle of the stack at 5000 K, held it at 3200 K for 4.5 ps, cooled it to 1400 K in 9 ps and then to 100 K, and relaxed it. r²SCAN in VASP at 420 eV (PAW, Γ point, dipole correction) then relaxed it for up to 12 steps, towards 0.12 eV/Å. Atoms tagged 0 stayed where the potentials put them, and those tagged 2 moved as one body. A threshold shift is the vacuum step of a blank, which is the same stack with a layer of HfO₂, less this stack's. The learned potential is poor for open 4f shells, so it melted Lu in place of Yb, and only the DFT relaxation tells the two apart. There Yb is trivalent, with its 4f electrons held in the core, so their levels are left out of the gap. In trials with P alone, at eight cations a cell, no chain of bonds joined the silica to the hafnia in 3 of 16 cells. The shift of such a cell is that of two separate faces with the oxide between them, and not of a bonded gate stack. Our DFT code has no PAW file of Eu, Gd or Yb with 4f in the core, so VASP calculated these cells. The undoped ones are our DFT code's. The blank's layer has as many cations as this one. What HSE06 adds to the blank is taken from a blank with eight. No cell was tested for whether bonds still join the silica to the hafnia.", "check_against_measurements": "At this dose the method failed its check. With La, Al and Y, mean shifts from the blank were 0.165 V off, where predicting no shift gives 0.166, though the three came out in the measured order. From the stack with no layer, which wasn't the check's zero, they were 0.05 V off. The measured values were interpolated or scaled from other doses, and the other elements and quantities are unchecked at this one. No measured shift was compared for P. No measured shift was compared for Yb.", "limits": "There is no silicon channel, gate metal or fixed charge, and the layer was put at the interface by hand. The potentials have no explicit long-range electrostatics. PET-MAD's energies favour large dipoles more than r²SCAN's do, so it probably exaggerates differences between layers. The slab's free faces can set its gap. The melt's height is fixed by an assumed volume for each oxide, which the added thickness mostly repeats.", "note": "This is one small glass. Its step scatters from glass to glass by 0.6 to 1.2 V, depending on the layer, so only the mean of many is a prediction. A state's shares are of its weight inside VASP's PAW spheres, and another division would give other shares.", "zero_of_the_shifts": "The blank only adds HfO₂ to HfO₂, which should shift nothing, yet its vacuum step lies 0.21 ± 0.05 V from that of the stack with no layer, for an unknown cause. So the zero of these shifts is unsure by about that much, and those from the blank were mostly more negative than the measured ones. This layer's mean shift is negative from the blank and positive from the stack with no layer, so the calculation doesn't show which way it moves a threshold.", "threshold_shift_of_all_cells_V": {"mean": -0.205, "standard_error": 0.078, "cells": 126, "mean_from_the_stack_with_no_layer": 0.014}, "r2SCAN": {"vacuum_step_hafnia_less_silica_eV": -0.07, "slab_gap_eV": 4.07, "highest_filled_state_shares": {"Si": 0.0, "O": 0.95, "Hf": 0.04, "P": 0.0, "Yb": 0.0}, "lowest_empty_state_shares": {"Si": 0.27, "O": 0.45, "Hf": 0.05, "P": 0.0, "Yb": 0.23}, "threshold_shift_V": -1.111, "largest_force_left_eV_per_angstrom": 0.22, "dopants": {"P": {"effective_coordination_number": 3.94, "oxygen_bond_angstrom": 1.543, "share_of_its_oxygens_on_Si": 0.0, "share_of_its_oxygens_on_Hf": 0.75}, "Yb": {"effective_coordination_number": 4.1, "oxygen_bond_angstrom": 2.156, "share_of_its_oxygens_on_Si": 0.0, "share_of_its_oxygens_on_Hf": 0.71}}, "Si_O_Si_bridges": 48, "oxygens_on_one_Si": 0, "O_O_bonds": 0}, "structure_from_the_learned_potentials": {"cell_angstrom": [10.5, 10.5, 28.0], "elements": "Si O O O O O O O O O Si Si O Si O O O O O Si O O Si Si Si O O Si O O O O O Si Si Si Si O O O Si O Si O O Si O Si O O O O O O O Si Si O O Si O Si Si O O Si O O O O O Si Hf Hf O Hf Hf O O O Hf O Hf O O O O O O O O O O O Hf Hf O O O O O O O O O O O Hf O O O Hf O Hf Hf O Hf O O Hf O Hf Hf O O Hf O O Hf O O Hf Hf O Hf O O O Hf O Hf O O Hf O O P O O Yb Yb O P O O O", "tags": "010010000000111110100001100110100011110101010110101010110010011000011110111212122212222222211122112221121221121212111212122211122111212111121221111111111111", "positions_angstrom": [[1.001, 0.464, 6.158], [0.798, 9.351, 9.938], [0.733, 9.462, 5.532], [10.414, 1.648, 5.817], [2.771, 9.005, 11.815], [9.079, 9.995, 8.495], [3.467, 5.588, 7.37], [7.79, 6.24, 5.17], [2.524, 7.428, 5.545], [0.857, 7.606, 7.483], [3.625, 1.691, 6.622], [9.263, 5.832, 5.753], [9.108, 1.807, 12.119], [4.231, 9.604, 11.532], [6.285, 2.018, 12.235], [7.668, 4.082, 12.088], [7.296, 6.637, 11.522], [1.061, 4.887, 7.72], [0.687, 0.114, 12.235], [0.24, 6.236, 8.113], [2.949, 3.075, 7.108], [9.174, 3.035, 7.85], [0.988, 7.881, 5.881], [8.173, 5.319, 11.2], [2.339, 3.784, 11.164], [4.939, 6.402, 5.222], [7.831, 2.153, 5.792], [0.074, 1.499, 11.502], [0.347, 6.436, 9.693], [4.55, 7.909, 7.302], [4.88, 1.878, 10.014], [6.599, 3.22, 7.85], [0.977, 0.293, 7.764], [2.572, 4.368, 7.983], [7.716, 2.529, 11.666], [0.048, 10.444, 9.004], [0.535, 6.259, 11.288], [7.443, 9.014, 10.35], [10.41, 6.859, 5.16], [5.388, 8.526, 11.947], [3.802, 6.824, 6.337], [7.741, 2.344, 10.051], [9.294, 2.764, 6.226], [8.095, 4.829, 9.622], [5.089, 1.95, 5.954], [6.437, 7.841, 10.894], [2.654, 3.948, 9.569], [7.906, 3.385, 8.827], [1.178, 2.699, 11.664], [3.947, 0.714, 7.855], [4.21, 0.574, 12.232], [9.305, 6.053, 7.377], [10.426, 1.263, 9.925], [6.349, 5.993, 7.332], [10.217, 5.514, 15.448], [4.776, 1.98, 11.631], [7.565, 9.588, 8.826], [6.233, 4.165, 5.395], [1.796, 5.261, 11.634], [6.339, 5.727, 5.725], [6.504, 0.295, 8.6], [4.974, 0.568, 9.065], [1.204, 9.193, 11.489], [2.498, 0.951, 5.71], [7.126, 8.416, 7.807], [6.422, 2.822, 6.263], [9.533, 4.225, 5.5], [9.669, 5.569, 11.751], [5.647, 7.201, 9.625], [3.714, 3.216, 11.897], [4.45, 9.811, 9.939], [5.906, 7.376, 8.037], [1.751, 2.805, 18.695], [8.758, 3.099, 18.752], [1.846, 4.263, 17.216], [8.773, 7.044, 22.411], [5.337, 8.021, 18.616], [1.769, 8.299, 20.827], [3.42, 1.628, 18.826], [1.772, 0.324, 21.021], [3.522, 9.711, 21.31], [5.272, 8.299, 20.829], [6.889, 5.297, 17.077], [0.025, 5.895, 22.834], [3.522, 3.088, 22.782], [8.772, 5.572, 21.025], [0.022, 8.334, 22.783], [5.27, 3.048, 20.825], [7.018, 3.087, 22.781], [7.021, 8.337, 22.786], [3.523, 0.648, 22.835], [1.645, 1.537, 16.957], [7.572, 3.533, 15.816], [0.011, 10.328, 15.563], [3.522, 4.459, 21.31], [0.022, 9.709, 21.313], [0.126, 4.194, 19.18], [5.175, 6.605, 17.055], [0.022, 3.086, 22.78], [7.021, 0.647, 22.84], [1.772, 3.049, 20.825], [10.499, 9.442, 19.232], [3.557, 6.869, 19.037], [3.523, 5.897, 22.838], [3.552, 9.423, 19.067], [8.771, 8.299, 20.829], [5.274, 0.323, 21.021], [10.447, 0.266, 17.632], [9.636, 2.381, 14.668], [5.271, 5.573, 21.022], [7.802, 6.399, 15.473], [7.021, 9.71, 21.315], [8.664, 9.778, 17.44], [1.773, 7.044, 22.409], [5.224, 2.759, 18.627], [6.897, 4.175, 19.084], [6.809, 0.209, 17.318], [8.771, 0.323, 21.026], [6.922, 9.383, 19.162], [5.272, 1.794, 22.409], [7.208, 6.924, 18.427], [8.772, 1.795, 22.41], [5.271, 7.044, 22.411], [7.02, 5.898, 22.835], [2.701, 10.266, 15.242], [3.474, 0.163, 17.273], [7.082, 1.695, 18.656], [0.022, 0.647, 22.836], [1.773, 1.796, 22.408], [0.106, 6.909, 19.004], [1.955, 6.854, 16.968], [1.834, 8.022, 18.796], [7.02, 4.46, 21.31], [0.014, 1.702, 19.049], [0.023, 4.46, 21.31], [3.534, 4.169, 19.183], [5.117, 4.132, 17.133], [8.828, 4.813, 17.642], [8.797, 8.162, 18.696], [1.775, 5.574, 21.018], [0.222, 5.529, 17.494], [3.518, 8.338, 22.78], [8.771, 3.048, 20.826], [3.554, 5.472, 17.585], [9.83, 7.753, 14.397], [7.561, 1.046, 15.556], [8.461, 2.308, 15.632], [1.618, 9.439, 17.394], [5.103, 1.387, 17.043], [1.219, 8.624, 15.464], [1.176, 1.301, 14.897], [0.658, 7.738, 11.961], [9.291, 6.755, 15.394], [9.227, 2.053, 17.025], [5.229, 9.385, 17.106], [9.659, 7.402, 16.824]]}, "structure_after_r2SCAN": {"cell_angstrom": [10.5, 10.5, 28.0], "elements": "Si O O O O O O O O O Si Si O Si O O O O O Si O O Si Si Si O O Si O O O O O Si Si Si Si O O O Si O Si O O Si O Si O O O O O O O Si Si O O Si O Si Si O O Si O O O O O Si Hf Hf O Hf Hf O O O Hf O Hf O O O O O O O O O O O Hf Hf O O O O O O O O O O O Hf O O O Hf O Hf Hf O Hf O O Hf O Hf Hf O O Hf O O Hf O O Hf Hf O Hf O O O Hf O Hf O O Hf O O P O O Yb Yb O P O O O", "tags": "010010000000111110100001100110100011110101010110101010110010011000011110111212122212222222211122112221121221121212111212122211122111212111121221111111111111", "positions_angstrom": [[1.001, 0.464, 6.158], [0.76, 9.273, 9.914], [0.733, 9.462, 5.532], [10.414, 1.648, 5.817], [2.763, 8.919, 11.718], [9.079, 9.995, 8.495], [3.467, 5.588, 7.37], [7.79, 6.24, 5.17], [2.524, 7.428, 5.545], [0.857, 7.606, 7.483], [3.625, 1.691, 6.622], [9.263, 5.832, 5.753], [9.138, 1.84, 12.164], [4.222, 9.554, 11.508], [6.298, 1.924, 12.215], [7.593, 4.049, 12.076], [7.319, 6.629, 11.533], [1.061, 4.887, 7.72], [0.694, 0.018, 12.235], [0.24, 6.236, 8.113], [2.949, 3.075, 7.108], [9.174, 3.035, 7.85], [0.988, 7.881, 5.881], [8.143, 5.28, 11.204], [2.356, 3.74, 11.163], [4.939, 6.402, 5.222], [7.831, 2.153, 5.792], [0.096, 1.454, 11.562], [0.344, 6.42, 9.694], [4.55, 7.909, 7.302], [4.869, 1.855, 10.021], [6.599, 3.22, 7.85], [0.977, 0.293, 7.764], [2.572, 4.368, 7.983], [7.723, 2.494, 11.673], [0.05, 10.42, 9.012], [0.515, 6.188, 11.29], [7.448, 9.006, 10.348], [10.41, 6.859, 5.16], [5.389, 8.5, 11.943], [3.802, 6.824, 6.337], [7.775, 2.333, 10.052], [9.294, 2.764, 6.226], [8.053, 4.826, 9.616], [5.089, 1.95, 5.954], [6.451, 7.826, 10.901], [2.669, 3.941, 9.564], [7.906, 3.385, 8.827], [1.217, 2.639, 11.614], [3.947, 0.714, 7.855], [4.165, 0.528, 12.21], [9.305, 6.053, 7.377], [10.419, 1.193, 9.983], [6.349, 5.993, 7.332], [10.423, 4.149, 15.594], [4.774, 1.938, 11.64], [7.565, 9.588, 8.826], [6.233, 4.165, 5.395], [1.796, 5.216, 11.636], [6.339, 5.727, 5.725], [6.504, 0.295, 8.6], [4.972, 0.555, 9.065], [1.185, 9.107, 11.462], [2.498, 0.951, 5.71], [7.126, 8.416, 7.807], [6.422, 2.822, 6.263], [9.533, 4.225, 5.5], [9.665, 5.443, 11.7], [5.668, 7.182, 9.623], [3.737, 3.193, 11.898], [4.47, 9.778, 9.919], [5.906, 7.376, 8.037], [1.934, 1.472, 18.816], [8.956, 1.754, 18.855], [2.046, 2.938, 17.352], [8.96, 5.683, 22.513], [5.528, 6.686, 18.729], [1.957, 6.937, 20.928], [3.602, 0.294, 18.93], [1.96, -1.037, 21.123], [3.709, 8.35, 21.412], [5.459, 6.938, 20.93], [7.093, 3.965, 17.198], [0.212, 4.533, 22.936], [3.709, 1.726, 22.884], [8.96, 4.211, 21.127], [0.21, 6.973, 22.885], [5.458, 1.687, 20.927], [7.205, 1.725, 22.883], [7.209, 6.976, 22.888], [3.711, -0.714, 22.937], [1.82, 0.214, 17.094], [7.766, 2.203, 15.933], [0.196, 9.02, 15.677], [3.71, 3.098, 21.412], [0.21, 8.348, 21.415], [0.322, 2.852, 19.286], [5.376, 5.268, 17.194], [0.21, 1.725, 22.881], [7.208, -0.714, 22.942], [1.96, 1.688, 20.927], [10.698, 8.099, 19.331], [3.747, 5.544, 19.15], [3.71, 4.536, 22.939], [3.729, 8.089, 19.177], [8.959, 6.938, 20.93], [5.461, -1.038, 21.123], [10.633, -1.063, 17.753], [9.755, 1.005, 14.713], [5.458, 4.212, 21.124], [8.038, 5.072, 15.587], [7.209, 8.348, 21.417], [8.857, 8.454, 17.572], [1.961, 5.683, 22.51], [5.421, 1.43, 18.737], [7.086, 2.835, 19.185], [6.992, -1.137, 17.449], [8.958, -1.039, 21.128], [7.101, 8.047, 19.266], [5.46, 0.433, 22.511], [7.417, 5.608, 18.517], [8.959, 0.434, 22.512], [5.459, 5.683, 22.513], [7.208, 4.537, 22.937], [2.848, 8.991, 15.311], [3.659, -1.152, 17.42], [7.297, 0.374, 18.731], [0.21, -0.714, 22.938], [1.961, 0.435, 22.51], [0.293, 5.579, 19.115], [2.149, 5.526, 17.099], [2.025, 6.696, 18.904], [7.208, 3.099, 21.412], [0.194, 0.368, 19.157], [0.21, 3.099, 21.411], [3.733, 2.823, 19.294], [5.315, 2.802, 17.252], [9.021, 3.484, 17.778], [9.004, 6.827, 18.808], [1.962, 4.213, 21.12], [0.418, 4.192, 17.627], [3.706, 6.977, 22.882], [8.959, 1.687, 20.928], [3.754, 4.143, 17.719], [10.107, 6.367, 14.5], [7.729, -0.285, 15.7], [8.634, 0.966, 15.738], [1.818, 8.128, 17.504], [5.293, 0.044, 17.187], [1.42, 7.334, 15.577], [1.328, 0.041, 15.039], [0.609, 7.673, 11.98], [9.528, 5.405, 15.513], [9.455, 0.744, 17.102], [5.402, 8.051, 17.232], [9.885, 6.085, 16.921]]}, "run_times": ["melt and quench of 2 cells with the learned potential PET-MAD, 64 runs (156 atoms): 1,892 to 5,159 s each on 4 vCPUs (AMD EPYC, Intel Xeon).", "r²SCAN relaxation in VASP, 128 runs (156 atoms): 728 to 9,802 s each on 16 vCPUs (AMD EPYC, Intel Xeon).", "HSE06 single point in VASP, 4 runs (156 atoms): 1,035 to 1,265 s each on 16 vCPUs (AMD EPYC, Intel Xeon)."]}